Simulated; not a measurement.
{"formula": "Ag2F5", "space_group": "C2/c", "property": "plasma frequency and Fermi velocity", "method": {"name": "r²SCAN", "program": "The DFT code and BoltzTraP2 26.3.1", "known_error": "In our tests on 28 metals, its plasma frequencies missed the measured ones by 13% in the median and were mostly too high, most of all in the magnets Fe and FeSn, at 1.7 and 2.6 times the measured."}, "notes": ["BoltzTraP2 interpolated the bands from 768 irreducible k-points. The sums over the Fermi surface are at 300 K, without spin–orbit coupling. The plasma frequency is Drude's, unscreened. All electrons are taken to have one mean free path λ, which isn't calculated. Correlations that make electrons heavier are left out."], "caution": "The crystal's structure or ground state is in some doubt; see the notes after the results.", "structure": {"cell": {"a": 13.259, "b": 4.897, "c": 6.36, "beta": 102.54}, "sites": [["Ag", "8f", 0.1453, 0.2532, 0.2861], ["F", "4e", 0, 0.0942, 0.25], ["F", "8f", 0.1077, 0.4422, -0.0452], ["F", "8f", 0.2041, 0.0705, 0.6506]], "relaxed_in": "r²SCAN", "starting_structure": "a calculated one from the Alexandria database"}, "values": {"plasma_frequency_eV": 1.89, "rms_fermi_velocity_1e5_m_per_s": 2.62, "resistivity_times_mean_free_path_1e-16_ohm_m2": 37.3, "lowest_plasma_frequency_eV": 1.03, "highest_plasma_frequency_eV": 2.65, "resistivity_times_mean_free_path_along_best_axis_1e-16_ohm_m2": 19.9, "resistivity_times_mean_free_path_along_worst_axis_1e-16_ohm_m2": 103}, "ground_state": {"method": "r²SCAN", "program": "dft", "energy_above_hull_meV_per_atom": 53, "magnetic_order": "none"}, "notes_on_the_results": {"notes": ["The plasma frequency is 2.65 eV at 8° from a, 1.63 at 8° from the normal to the ab plane and 1.03 along b, with a root mean square of 1.89. On their own k-mesh, these sums have 0.29 states per eV and atom at the Fermi level.", "The resistivity times λ is 19.9 × 10⁻¹⁶ Ω m² at 6° from a, 49.1 at 6° from the normal to the ab plane and 103 along b, with a harmonic mean of 37.3.", "The remaining notes are on the crystal's structure and ground state.", "The crystal lies 53 meV per atom above another structure of this formula, a measured one (COD 1509801) in space group P-1.", "By the formula's charges, there are holes on its Ag or its anions, which r²SCAN may spread too far. So the real crystal may have moments or a gap, as most other salts with such holes do in our calculations."]}, "run_times": {"this_property": ["r²SCAN single point with band energies, 5 runs (14 atoms, 240 k-points): from 11 s (bands at 102 k-points) to 23 s (bands at 320 k-points) on 16 vCPUs (AMD EPYC), summing to 95 s.", "BoltzTraP2, band interpolation and Boltzmann transport, 3 runs (14 atoms, 4 bands): from 3 s (102 irreducible k-points) to 5 s (768 irreducible k-points) on 4 vCPUs, summing to 11 s.", "Together these used 26 vCPU-minutes."]}}